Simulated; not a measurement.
{"formula": "Hf3Ni4Bi4", "space_group": "I-42m", "property": "Bader charges", "method": {"name": "r²SCAN, with Bader's analysis of the density", "program": "our DFT code", "known_error": "In our tests on over 100 crystals, our DFT code's and VASP's mean charges of an element differed by 0.01 e in the median, and by about 0.3 e at most, in perchlorates, where our DFT code's match a calculation with all the electrons."}, "notes": ["Sites are numbered by element in the order of the structure's list, and are given only where an element's atoms differ by 0.05 e or more.", "A Bader charge is not an oxidation state: in a salt it's usually smaller, and in an alloy it also counts how the atoms share the space.", "Our own script averages the atoms' charges, and gives any maximum of the density on a bond between two like atoms of a non-metal or metalloid to those atoms.", "The values leave out spin–orbit coupling.", "The remaining notes are on the crystal's structure and ground state.", "Without spin–orbit coupling, the gap in r²SCAN of a compound of Pb, Bi or Po can be far wider than the real one, as it is in PbTe and Bi₂Te₃."], "values": {"mean_charges_e": {"Hf": 1.56, "Ni": -0.79, "Bi": -0.39}, "charges_of_unlike_sites_e": {"Bi1": -0.44, "Bi2": -0.33}, "mean_basin_volumes_Å3": {"Hf": 15.3, "Ni": 17.0, "Bi": 29.6}}, "structure": {"cell": {"a": 6.18, "c": 12.161}, "sites": [["Hf", "2a", 0, 0, 0], ["Hf", "4d", 0, 0.5, 0.25], ["Ni", "8i", 0.2339, 0.2339, 0.1305], ["Bi", "4c", 0, 0.5, 0], ["Bi", "4e", 0, 0, 0.2686]], "relaxed_in": "r²SCAN", "starting_structure": "a calculated one from the Open Quantum Materials Database"}, "ground_state": {"method": "r²SCAN", "program": "our DFT code", "energy_above_hull_meV_per_atom": 0, "magnetic_order": "none"}, "run_times": {"this_property": ["Our DFT code, r²SCAN single point with Bader charges (11 atoms, 200 k-points): 50 s on 4 vCPUs (AMD EPYC)."]}}